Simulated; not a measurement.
{"formula": "Pb2EuSbO6", "space_group": "R-3", "property": "refractive index and optical absorption", "method": {"name": "r²SCAN by independent particles, moved to HSE06's gap, without excitons, local fields, phonons or spin–orbit coupling", "program": "dft", "known_error": "We have no test on magnets, and in our tests on 54 other crystals with direct gaps over 1.2 eV, it missed the refractive index measured below the gap by 3% on average."}, "notes": ["Spin–orbit coupling, which is left out, splits a partly filled f shell, and may change the gap and this spectrum markedly.", "The onsets share the error of HSE06's gap. We have no test on trivalent europium, whose empty 4f level may set the gap, and in our tests on three chalcogenides of divalent europium, whose gaps start from 4f levels, HSE06 was 1 to 1.5 eV narrower than the measured gap.", "Coordinates of k are in the reciprocal axes of the conventional cell.", "The remaining notes are on the crystal's structure and ground state.", "r²SCAN puts Eu's filled 4f levels too high, which narrows the gap of a compound of divalent Eu or closes it, and its volume can be 5% too small. It also binds trivalent Eu too weakly, by about 0.6 eV for each Eu atom beyond its usual error, in our test against measurement.", "Beside the open 4f shell of trivalent Ce, Eu or Yb, the gap in r²SCAN usually opens at the 4f levels, and was 4 to 8 times too narrow in our tests on five oxides.", "r²SCAN can choose the wrong magnetic order, or give one to a crystal that really has none."], "caution": "Some of these results are doubtful; see the notes after them.", "values": {"refractive_index_at_long_wavelengths": 2.18, "electronic_permittivity": 4.74, "refractive_index_at_589_nm": 2.28, "refractive_index_at_589_nm_by_polarisation": {"across c": 2.3, "along c": 2.24}, "birefringence_at_long_wavelengths": 0.023, "birefringence_at_589_nm": 0.057, "abbe_number": null, "onset_of_direct_absorption_at_1_per_μm_eV": 2.61, "onset_above_band_gap_eV": 0.1, "onset_of_direct_absorption_at_10_per_μm_eV": 2.72, "direct_absorption_at_589_nm_per_μm": 0, "efficiency_of_an_ideal_solar_cell_0.5_μm_thick_by_direct_absorption_percent": 9.9}, "structure": {"cell": {"a": 6.057, "c": 13.996}, "sites": [["Pb", "6c", 0, 0, 0.2675], ["Eu", "3a", 0, 0, 0], ["Sb", "3b", 0, 0, 0.5], ["O", "18f", 0.0417, 0.4483, 0.2527]], "relaxed_in": "r²SCAN", "starting_structure": "a calculated one, made by putting other elements into a structure from the Materials Project or the Crystallography Open Database and relaxing it with the learned potential PET-OMat"}, "ground_state": {"method": "r²SCAN", "program": "dft", "energy_above_hull_meV_per_atom": 43, "magnetic_order": "ferromagnetic"}, "notes_on_the_results": {"notes": ["Every transition is moved up by 2.13 eV, which makes the least direct gap 2.61 eV, as in HSE06. The band gap in HSE06 is 2.51 eV, and without phonons nothing is absorbed between the two.", "The transition across r²SCAN's least direct gap, at a point near k = (0.2, −0.06, 1.46), is forbidden or nearly so: its Kane energy 2|p|²/m is under 0.01 eV. No transition at that point up to 3.0 eV higher has a mean Kane energy of 1 eV.", "The polarisations' onsets lie close together: their spread, from where one reaches 1 per μm to where all do, is 0.03 eV.", "Up to 10 eV, the mean ε₂, smoothed by 0.1 eV, has peaks of 1.8 at 2.9 eV, 0.60 at 4.2 eV and 7.4 at 8.3 eV.", "The mean index rises by 0.2045 from 656 to 486 nm, for an Abbe number of 6.3, which doesn't count, since the crystal absorbs at or near those wavelengths.", "Sunlight (AM1.5G) offers 6.1 mA/cm² above the band gap of 2.51 eV, of which a film 500 nm thick on a mirror, with no reflection at its front, absorbs 4.9 by direct transitions. With only the radiative loss of a perfect absorber with that gap, a film's efficiency would be 9.9%. That is as uncertain as the absorption near the edge.", "The shift exceeds the gap that it corrects, so the strength of the absorption near the edge is uncertain. Where that absorption is strong, the index is uncertain too, even at long wavelengths. In a magnet one shift for all transitions is crude, and those within an ion's own shell, which colour many such crystals, are missing. With Pb, spin–orbit coupling could lower the edge by anything from almost nothing to about 1.2 eV, and no value from this spectrum is corrected for that. If p, d or f levels of Pb and Sb form a band edge, spin–orbit coupling mixes them, which can brighten a weak or forbidden transition, though not one that parity forbids. r²SCAN misplaces the f levels of Eu, so the transitions from or to them are unreliable.", "The remaining notes are on the crystal's structure and ground state.", "Another structure of this formula, one built by analogy with a form of Pb₂TmSbO₆, in space group C2/c, lies 6 meV per atom below the crystal.", "Its Eu has a moment of about 6 μB, which marks it as trivalent, or nearly so. The real trivalent ion has no moment in its ground state, since its orbital moment, which is left out here, cancels its spin. r²SCAN also puts its one empty majority-spin 4f level at or just above the Fermi level, which closes any real gap or makes it far too narrow."]}, "run_times": {"this_property": ["HSE06 single point with band energies (10 atoms, 4×4×4 k-mesh, bands at 3 k-points, spin-polarised): 49 s on 16 vCPUs (Intel Xeon).", "r²SCAN single point with independent-particle optics (10 atoms, 400 k-points, 95 bands, k·p interpolation between the k-points, spin-polarised): 49 s on 16 vCPUs (Intel Xeon).", "r²SCAN single point with independent-particle optics (10 atoms, 400 k-points, 1 k-point for the optics, 25 empty bands, spin-polarised): 36 s on 16 vCPUs (Intel Xeon).", "Together these used 36 vCPU-minutes."]}}